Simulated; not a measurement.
{"compound": "In(CH2tBu)(acac)(Me)", "formula": "C11H21InO2", "g_per_mol": 300.1, "ligands_with_charges_guessed_from_their_bond_lengths": {"CH2tBu": "CC(C)(C)[CH2-], bound by 1 C", "acac": "CC(=O)C=C(C)[O-], bound by 2 O", "Me": "[CH3-], bound by 1 C"}, "crystal": "The start is a measured structure (at 90 K, Beachley et al., 2003, doi:10.1021/om0304154; COD 4062246). As it's used here, it's in P2_1/c and is made of molecules, with 4 C11H21InO2 in a primitive cell.", "method": "Plane-wave PAW DFT in VASP 6.6.1, at 520 eV, without spin–orbit coupling. rev-vdW-DF2 relaxed the crystal, with its cell and in its starting symmetry unless a mode at Γ proved clearly unstable, and the free molecule. r²SCAN-D4, r²SCAN+rVV10 and, in all but the dearest crystals, PBE0-D4 are single points on those structures. The compound is taken to stay this crystal and to evaporate whole: melting, other crystal forms, the loss of a ligand and decomposition weren't calculated, so a value doesn't show that it can be sublimed. Each molecule is in a cube that keeps it over 9 Å from its images, with a dipole correction. The crystal's k-mesh is 2×2×1 for its energies, in a primitive cell of 7.3×10.8×16.4 Å, and repeats over at least 10.5 Å for its relaxation. PBE0's exact exchange is cut off at 7 Å in both phases. No larger or smaller molecule was tried in the vapour. Every method shares rev-vdW-DF2's harmonic vibrations. The crystal has no thermal expansion or disorder, which overstates the entropy of sublimation and the pressure. The gas is ideal, with one conformer and any mirror image. Above its melting point the real pressure is the liquid's, which is lower. The vibrations come from finite differences, of 0.007 Å in the gas and 0.015 Å in the crystal, in a cell of 280 atoms at one k-point, with Phonopy and no dipole–dipole correction. Imaginary modes count as real, and none as under 8 cm⁻¹. By our own approximation, each group that can turn has a weak further spring, so that its entropy tends to a free rotor's and doesn't grow without limit.", "known_errors": ["In a check against measurements, rev-vdW-DF2 met our marks for enthalpies and temperatures, but missed our mark for changes between like compounds. They're mostly halides, carbonyls, cyclopentadienyls and β-diketonates, with no amide or alkoxide. Some vibrations, single points and gases' shapes were redone after its first scores.", "On 69 measured crystals the enthalpy's mean error was 13% in rev-vdW-DF2, 13% in r²SCAN-D4, 19% in r²SCAN+rVV10 and 11% in PBE0-D4, with biases of +8%, +3%, +17% and +3%. Part of that is the measurements', as two of one compound differ by 13% on average, in the 39 that have several. In rev-vdW-DF2 the change between 92 like pairs was off by 14 kJ/mol (81% of its mean size), with the right sign in 40 of the 53 changes of 10 kJ/mol or more.", "On 29, the kelvins at which a measured pressure is reached were off by 8%, 12%, 8% and 12%, in that order of methods, and the pressures by a mean 1.0, 1.6, 1.0 and 1.7 powers of ten. For the 16 metal-organics, hypothetical packings included, log10 of the calculated pressure over the measured one averaged +1.2, +1.9, +0.1 and +2.4, and 9 M(acac)3's entropies of sublimation were 12 to 20% too high, which r²SCAN+rVV10's high enthalpies offset.", "Hypothetical packings were off by 24% in 25 enthalpies and 15% in 6 temperatures, in rev-vdW-DF2. The worst temperature, ZrBr4's, was off by -44%.", "A second DFT program, our DFT code, repeated 44 early crystals' static energies on the same structures. It differed by a mean 1.5% in r²SCAN+rVV10, but was always lower in rev-vdW-DF2: by 4 to 7% for compounds with carbon, and by up to 18% for halides.", "In small crystals, 680 eV (six tested) or finer grids (five) moved the static energies by 0.6% at most. Another 3 Å on the least vacuum and the mesh's least repeat (eleven) moved them by up to 0.3%, or 2% in SbI3. A larger cell for the vibrations moved six crystals' entropies by up to 1.6%, and their lowest optical modes by up to 7%, but in 39 whose first cell had forces of over 0.04 eV/Å it moved the entropy by up to 6%, and in 17 of those a low mode by 10 to 58%. ", "For a random 30 early molecules of over 35 atoms, a longer search of the gas's shapes, from another seed, gained at most 0.6 kJ/mol (0.3% of the static energy). "], "spin": {"net_unpaired_electrons": "0", "about": "No other spin of the crystal's own molecule was calculated."}, "sublimation": [{"change": "In(CH2tBu)(acac)(Me), crystal → In(CH2tBu)(acac)(Me), gas", "static_energy_kJ_per_mol": {"rev-vdW-DF2": 109.0, "r²SCAN-D4": 104.7, "r²SCAN+rVV10": 118.5, "PBE0-D4": 97.4, "range": "21.1 kJ/mol, 20% of their mean size"}, "enthalpy_at_298_K_kJ_per_mol": {"rev-vdW-DF2": 103.3, "r²SCAN-D4": 99.0, "r²SCAN+rVV10": 112.8, "PBE0-D4": 91.7, "range": "21.1 kJ/mol, 21% of their mean size"}, "entropy_at_298_K_and_1_bar_J_per_mol_K": 247, "zero_point_change_kJ_per_mol": -4.6}], "vapour_pressure_over_the_crystal": {"°C": [25, 75, 125], "log10_Pa": {"r²SCAN-D4": [0.5, 3.0, 4.9], "r²SCAN+rVV10": [-1.9, 1.0, 3.0], "PBE0-D4": [1.8, 4.1, 5.8]}, "K_at_which_it_is_133_Pa_(1_Torr)": {"rev-vdW-DF2": 343, "r²SCAN-D4": 328, "r²SCAN+rVV10": 374, "PBE0-D4": 304, "range": "70 K, 21% of their mean size"}}, "parts_of_the_first_static_energy_kJ_per_mol": {"parting_the_rigid_molecules_in_rev-vdW-DF2": 126.0, "their_relaxing_in_the_gas_in_rev-vdW-DF2": -17.0, "the_D4_term_of_r²SCAN-D4": 59.1, "the_D4_term_of_PBE0-D4": 101.0}, "in_rev-vdW-DF2": {"mean_bonds_Å": {"measured": {"In–O": 2.234, "In–C": 2.148}, "relaxed_crystal": {"In–O": 2.273, "In–C": 2.171}, "gas": {"In–O": 2.201, "In–C": 2.169}}, "crystal": {"density_g_per_cm3": 1.566, "short_contacts_between_molecules_Å": {"H···H": 2.01, "C···H": 2.78, "O···O": 2.87, "In···O": 2.6}, "lowest_optical_modes_at_Γ_cm-1": "28 32 35 37 39 41 47 47 52 56 59 61", "space_group": "P2_1/c", "hall_symbol": "-P 2ybc", "cell_Å_and_degrees": [10.824, 7.295, 17.889, 90.0, 115.689, 90.0], "fractional_sites": "In 0.6712 0.9612 0.1005; O 0.4635 0.0925 0.0585; O 0.6922 0.0581 0.2275; C 0.4908 0.2440 0.1844; C 0.4205 0.2000 0.1003; C 0.6198 0.1773 0.2426; C 0.2821 0.2861 0.0516; C 0.6741 0.2474 0.3307; C 0.0149 0.0613 0.1173; C 0.9726 0.3976 0.0969; C 0.9561 0.2430 0.2164; C 0.9285 0.2201 0.1254; C 0.6414 0.6785 0.1251; C 0.7753 0.1856 0.0708; H 0.4394 0.3401 0.2084; H 0.2068 0.1810 0.0151; H 0.2889 0.3862 0.0073; H 0.2444 0.3569 0.0917; H 0.7861 0.2315 0.3621; H 0.6290 0.1670 0.3650; H 0.6455 0.3917 0.3324; H 0.1248 0.0822 0.1582; H 0.0029 0.0508 0.0530; H 0.9843 0.9289 0.1340; H 0.9140 0.5162 0.1025; H 0.9552 0.3873 0.0315; H 0.0821 0.4265 0.1356; H 0.8929 0.3545 0.2232; H 0.0650 0.2770 0.2547; H 0.9320 0.1177 0.2417; H 0.5500 0.6242 0.0725; H 0.6260 0.6737 0.1819; H 0.7303 0.5929 0.1340; H 0.7561 0.1648 0.0055; H 0.7143 0.3063 0.0721"}, "gas": {"In(CH2tBu)(acac)(Me)": {"search": "The learned potential OrbMol-v2 relaxed 24 shaken starts, with any groups turned, and no other isomer tried. DFT relaxed the shape that it has in the crystal's start, and the potential's lowest. The second ended lower, by 2.0 kJ/mol.", "ligand_atoms_at_bonding_distance": "In has 2 C and 2 O", "dipole_D": 1.58, "symmetry_within_0.3_Å": {"symmetry_number": 1, "is_chiral": true}, "structure_Å": "In -0.311 0.658 0.824; O -1.452 -0.251 -0.824; O 1.043 1.383 -0.752; C -0.101 0.492 -2.669; C -1.194 -0.173 -2.081; C 0.929 1.201 -2.017; C -2.173 -0.897 -2.972; C 2.030 1.811 -2.850; C 1.608 -2.134 -0.214; C 1.924 -3.117 2.063; C -0.379 -2.927 1.103; C 0.997 -2.249 1.191; C -1.526 2.390 1.260; C 0.871 -0.861 1.845; H -0.039 0.445 -3.756; H -3.191 -0.537 -2.759; H -2.155 -1.971 -2.724; H -1.952 -0.769 -4.038; H 2.097 2.887 -2.630; H 1.881 1.664 -3.926; H 2.992 1.363 -2.552; H 1.769 -3.133 -0.651; H 2.582 -1.619 -0.178; H 0.953 -1.571 -0.896; H 2.038 -4.127 1.634; H 1.517 -3.225 3.082; H 2.926 -2.666 2.144; H -0.836 -3.014 2.103; H -0.288 -3.944 0.687; H -1.066 -2.357 0.458; H -2.463 2.087 1.747; H -1.758 2.890 0.311; H -0.993 3.089 1.918; H 1.870 -0.401 1.949; H 0.463 -0.961 2.865"}}}, "doubts": ["Some of these results are doubtful; see the notes after them."], "notes_on_the_results": {"doubts": ["Free In(CH2tBu)(acac)(Me) has 1 mode under 15 cm⁻¹ in size. Unless it's only a group's turning, such a mode swings too far in the harmonic model, and each may overstate the pressure two to four times."]}, "run_times": ["r²SCAN single point on a molecule, to choose its spin, in VASP (35 atoms): 141 s on 16 vCPUs (AMD EPYC).", "rev-vdW-DF2 relaxation of a crystal and its cell in VASP (140 atoms): 655 s on 16 vCPUs (AMD EPYC).", "rev-vdW-DF2 force constants of a crystal by finite differences in VASP, 10 runs (280 atoms): 2,066 to 3,251 s each on 32 vCPUs (AMD EPYC, Intel Xeon).", "phonons and free energies from the force constants, in Phonopy (140 atoms): 5 s on 4 vCPUs (AMD EPYC).", "single points on a crystal, up to r²SCAN+rVV10, in VASP (140 atoms): 358 s on 16 vCPUs (AMD EPYC).", "single points on a crystal, up to PBE0, in VASP (140 atoms): 1,748 s on 16 vCPUs (AMD EPYC).", "rev-vdW-DF2 single point on a molecule in its crystal's shape, in VASP (35 atoms): 77 s on 16 vCPUs (Intel Xeon).", "a search of a molecule's shapes, with the learned potential OrbMol-v2 (35 atoms): 49 s on 8 vCPUs (AMD EPYC).", "rev-vdW-DF2 relaxation of a molecule in VASP, 2 runs (35 atoms): 531 to 1,132 s each on 16 vCPUs (AMD EPYC).", "rev-vdW-DF2 force constants of a molecule by finite differences in VASP, 5 runs (35 atoms): 1,996 to 2,092 s each on 16 vCPUs (AMD EPYC, Intel Xeon).", "single points on a molecule, up to r²SCAN+rVV10, in VASP (35 atoms): 320 s on 16 vCPUs (AMD EPYC).", "single points on a molecule, up to PBE0, in VASP (35 atoms): 397 s on 16 vCPUs (Intel Xeon)."]}